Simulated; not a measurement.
{"property": "binding of a point defect to a dislocation", "host": "CdTe", "host_structure": "zinc-blende", "dislocation": "30° Shockley partial", "burgers_vector": "1/6⟨112⟩, 2.68 Å long", "line": "⟨110⟩", "glide_plane": "{111}", "core": "Te core", "form": "another bonding, which relaxed from the start 'glide set, with its core atoms paired along the line'", "defect": "F in place of Te", "series": ["Substitutes for Te, and its vacancy, at the 30° Shockley partial (Te core) in CdTe, by defect", "F in place of Te at the dislocations of CdTe, by dislocation"], "definition": "The defect's energy in the perfect crystal less that at its best place found at the core, each over the same cell without it, so that a positive value means attraction. The defect is defined by the atoms added and removed, and may take any shape. The main value has the Fermi level 57% of the way up each method's own gap, which is about as near to the middle as the clean cores stay neutral in HSE06, and on each side the charge that HSE06 makes stable there, among those found. The cores' own bands keep their filling.", "cell": "A periodic cell of 576 atoms, 18.5 Å long along the line, has two straight dislocations of opposite sign, joined by a ribbon of intrinsic stacking fault. Each lies 22 Å from the nearest other, and the cell was strained to cancel its mean stress, except along the line. The two cores are chemically unlike, and can carry opposite charges, which shifts each one's electrostatic potential. One dislocation takes the defect.", "method": "Plane-wave PAW DFT in our DFT code, at 0 K, with no vibrations or spin–orbit coupling. Every run has a cutoff of 330 eV (the middle of its fade, and below the program's default for many elements), with our DFT code's larger frozen core for Cd and Te, and Gaussian smearing of 0.01 eV. r²SCAN relaxed the structures, at its own lattice. The values in HSE06 and a dielectric-dependent r²SCAN hybrid (13.3% exact exchange, which is 1/ε∞ in r²SCAN) are single points on those. Each supercell's energy follows our DFT code's search for lower electronic states, magnetic ones included. The reference is a perfect supercell of 576 atoms with the same length along the line. Forces are under 0.02 eV/Å, at the k-point (¼, ¼, ¼). Charged cells have Kumagai and Oba's correction, with r²SCAN's static permittivity (a mean of 10.7), and the two cells are aligned by the potential at the atoms farthest from the cores. A charge counts only where our own test finds its carriers bound to the defect, and not spread through the cell or along a core. A carrier that only a hybrid's own relaxation would trap is missed.", "search": "At the core the learned potential PET-MAD made 68 relaxations, from unlike sites and from random leaps. At each charge of the main search another learned potential relaxed 48 starts. DFT relaxed 22 structures: the lowest of those and some sites picked for their strain or bonding, and at other charges its own lowest. The perfect crystal was searched likewise, with 13 in DFT.", "known_errors": "This kind of calculation missed its small check against measurements. In Si, r²SCAN binds neutral O 44% and neutral B 90% more strongly than measured, and neutral Au 53% more weakly, though measurements average over sites. A weaker check of sites, mostly against images of nitride alloys, passed with 9 of 10: in eight cases in GaN, AlN and diamond (four from one experiment) r²SCAN puts the solute on the observed side of the core, as its size alone would, and in GaN it picks the dislocation that gathers more Al, but not the one that gathers more Mg. Binding energies in other hosts, and the charge levels, are unchecked. In 15 repeats, a cell with 1.8 times the atoms changed r²SCAN's binding by 0.025 eV (3%) on average, and by up to 0.08 eV (20%) for a charged dopant in GaAs. In 5, a longer line changed it by 0.016 eV (1%) on average. In 29 random cases, two searches from different seeds, one twice as wide and neither with exchanges of atoms, gave main values within 0.05 eV in 25. For a vacancy and an interstitial in SiC they differed by 0.6 and 0.7 eV (19 and 66%). In 6 cases the energy at some charge differed by over 0.1 eV, so the other charges and the levels are less sure. On 67 bindings in 14 semiconductors, r²SCAN in VASP differed by 0.024 eV (2%) on average, and at most by 0.18 eV (43%), for Cu in InP. That leaves out five in which VASP ended in another spin state, and those in which it gave no value. In 58 tests of r²SCAN, PBEsol and RPBE on small cells, these settings gave forces within 0.5% of those at 600 eV with the default cores.", "doubts": ["A charged defect's binding here includes the electrostatic potential of a charged line, which depends on the distance to the other core, and in a real crystal on its screening."], "charge": {"at_the_core": 1, "in_the_perfect_crystal": 1}, "binding_energy_eV": {"r²SCAN": 1.29, "HSE06": 1.3, "dielectric-dependent r²SCAN hybrid": 1.34}, "agreement": "All find attraction. They span 0.05 eV, or 4% of their mean size.", "by_charge": {"+3": {"r²SCAN at the core": "2 Cd at 2.20 Å, 0.0 μB, but not stable while the clean core is neutral, so the core itself may hold these carriers", "r²SCAN in the perfect crystal": "not calculated"}, "+2": {"r²SCAN at the core": "2 Cd at 2.19–2.20 Å, 1.0 μB, but not stable while the clean core is neutral, so the core itself may hold these carriers", "r²SCAN in the perfect crystal": "not calculated"}, "+1": {"r²SCAN at the core": "2 Cd at 2.19 Å, 0.0 μB", "r²SCAN in the perfect crystal": "2 Cd at 2.21 Å, 0.0 μB", "binding_eV": {"r²SCAN": 1.29, "HSE06": 1.3}}, "0": {"r²SCAN at the core": "leaves electrons in a band", "r²SCAN in the perfect crystal": "3 Cd at 2.37 Å, 0.9 μB, and metastable, as freeing carriers to a band gains 0.30 eV"}, "−1": {"r²SCAN at the core": "not calculated", "r²SCAN in the perfect crystal": "2 Cd at 2.20 Å, 0.0 μB"}, "−3": {"r²SCAN at the core": "not calculated", "r²SCAN in the perfect crystal": "leaves electrons in a band"}}, "charge_levels": {"about": "Transitions between the charges that count, in eV above the perfect crystal's valence edge, so with no shallow, hydrogen-like ones. HSE06 has only the charges that r²SCAN makes stable, or nearly so, in or near its gap, at the core or in the crystal. The core's are given only within the window in which the clean core stays neutral, as judged by the clean array's bands and by opening or forming a bond to trap two carriers, with like trials of one. Here it's narrowed by a deeper trap, which separate runs found by relaxing a guest's charged form without the guest.", "r²SCAN": {"crystal's_gap": 1.17, "in_the_perfect_crystal": {"+1/−1": 1.07}, "window": [0.55, 1.12], "at_the_core": "none found", "binding_eV_with_the_Fermi_level_at_the_window's_ends": [1.29, 1.19]}, "HSE06": {"crystal's_gap": 1.52, "in_the_perfect_crystal": {"+1/−1": 1.46}, "window": [0.86, 1.46], "at_the_core": "none found", "binding_eV_with_the_Fermi_level_at_the_window's_ends": [1.3, 1.3]}}, "by_place": {"about": "r²SCAN's binding at each unlike place that it relaxed, with the charge +1 there and in the perfect crystal.", "columns": ["x from the core's middle (Å)", "y", "the clean site's volume (% over the crystal's)", "nearest atoms", "binding (eV)"], "rows": [[2.4, -1.0, -1.1, "2 Cd at 2.19 Å", 1.29], [-2.8, -0.9, -1.4, "2 Cd at 2.19 Å", 1.25], [-2.4, -0.7, 4.8, "3 Cd at 2.32–2.42 Å", 1.25], [2.0, -0.7, 6.8, "3 Cd at 2.32–2.44 Å", 1.24], [2.4, -1.0, 6.8, "2 Cd at 2.19 Å", 1.24], [-1.0, -4.7, -2.3, "2 Cd at 2.19–2.22 Å", 0.56], [-9.9, -11.2, 0.0, "2 Cd at 2.21 Å", -0.02, "between the dislocations"]]}, "structures_in_r²SCAN": {"about": "Of the main states. Atoms are given in Å from the guest, with z along the line, and at the core y normal to {111}. The crystal's nearest neighbours are 2.84 Å apart. A Löwdin charge depends on its basis, and suits only a comparison of the two places.", "clean_core": {"period_ang": 9.27, "in_9.27_ang_of_line": {"rings_of_3_4_5_or_7_atoms": {"4": 1}, "atoms_without_their_four_usual_neighbours": {"Te bonded to 3 Cd": 2}}, "shortest_and_longest_bonds_ang": {"Cd–Te": [2.76, 2.94]}, "least_and_greatest_bond_angle_deg": [84, 134]}, "at_the_core": {"ang_from_the_core's_middle": 2.6, "side": "the extra half-plane's (compressed)", "clean_site's_Voronoi_volume_percent_over_the_crystal's": -1.1, "clean_site's_neighbours": {"Cd": 4}, "electron's_potential_energy_at_the_clean_site_over_the_far_atoms'_eV": 0.56, "nearest_atoms": "2 Cd at 2.19 Å", "ang_off_its_site": 0.99, "host_atoms_that_moved_over_0.3_bonds": 1, "Lowdin_charge_e": -0.76, "moment_added_to_the_cell_muB": 0.0, "charge_correction_eV": 0.06, "atoms": ["F 0.00 0.00 0.00", "Cd 1.75 1.28 -0.24", "Cd -0.42 -2.13 0.26", "Te 0.74 -3.14 -2.13", "Te 3.21 0.56 2.09", "Cd -3.48 1.60 1.06", "Te 3.19 0.56 -2.57", "Te 0.79 -3.21 2.56", "Te -0.80 0.52 4.09", "Te -3.10 -3.06 0.61", "Te 1.44 4.13 -0.68", "Te -4.21 0.61 -1.48", "Cd 3.42 -2.25 2.31", "Cd 3.41 -2.26 -2.37", "Cd -0.58 -2.15 -4.43", "Cd -2.82 1.58 -3.76", "Cd 1.79 1.44 4.42"]}, "in_the_perfect_crystal": {"nearest_atoms": "2 Cd at 2.21 Å", "ang_off_its_site": 0.9, "host_atoms_that_moved_over_0.3_bonds": 0, "Lowdin_charge_e": -0.77, "moment_added_to_the_cell_muB": 0.0, "charge_correction_eV": 0.07, "atoms": ["F 0.00 0.00 0.00", "Cd -1.45 0.47 -1.60", "Cd 2.11 0.47 0.44", "Te -0.32 -0.53 -3.99", "Te 2.26 3.28 0.62", "Te -1.67 3.28 -1.65", "Te 3.61 -0.53 -1.73", "Cd -0.37 -3.99 0.63", "Cd -2.01 0.65 3.47", "Te 3.48 -0.49 2.80", "Te -4.17 -0.49 -1.60", "Cd 0.98 4.28 -1.71", "Cd 2.35 0.43 -4.08", "Te -1.70 3.34 2.95", "Te 1.01 -4.32 -1.75"]}}, "run_times": ["r²SCAN relaxation of the host alone in the dipole's cell, with a search for lower electronic states, in our DFT code (576 atoms): 81 s on one H200.", "a search of a defect's sites and shapes, with the learned potential PET-MAD, 2 runs (576 atoms): 193 to 271 s each on 16 vCPUs (AMD EPYC 9755).", "r²SCAN relaxation of the defect in the dipole's cell, with a search for lower electronic states, in our DFT code, 22 runs (576 atoms): 73 to 444 s each on one H100.", "relaxations with a learned potential, and not DFT, 9 runs (576 atoms): 3 to 14 s each on one shared H100.", "r²SCAN relaxation of the host after the guest has left, in the dipole's cell, with a search for lower electronic states, in our DFT code, 7 runs (576 atoms): 91 to 116 s each on one H100.", "HSE06 single point of the defect in the dipole's cell, with a search for lower electronic states, in our DFT code, 2 runs (576 atoms): 189 to 194 s each on one H100.", "HSE06 single point of the host alone in the dipole's cell, with a search for lower electronic states, in our DFT code (576 atoms): 143 s on one H200.", "r²SCAN relaxation of carriers that the clean core traps, in the dipole's cell, with a search for lower electronic states, in our DFT code, 7 runs (576 atoms): 87 to 180 s each on one H100.", "HSE06 single point of carriers that the clean core traps, in the dipole's cell, with a search for lower electronic states, in our DFT code, 3 runs (576 atoms): 159 to 165 s each on one H100.", "dielectric-dependent r²SCAN hybrid single point of the defect in the dipole's cell, with a search for lower electronic states, in our DFT code (576 atoms): 274 s on one H100.", "dielectric-dependent r²SCAN hybrid single point of the host alone in the dipole's cell, with a search for lower electronic states, in our DFT code (576 atoms): 204 s on one H200.", "r²SCAN relaxation of the host alone in the perfect supercell, with a search for lower electronic states, in our DFT code (576 atoms): 61 s on one H100.", "r²SCAN relaxation of the defect in the perfect supercell, with a search for lower electronic states, in our DFT code, 13 runs (576 atoms): 72 to 186 s each on one H100.", "HSE06 single point of the defect in the perfect supercell, with a search for lower electronic states, in our DFT code, 2 runs (576 atoms): 173 to 190 s each on one H100.", "HSE06 single point of the host alone in the perfect supercell, with a search for lower electronic states, in our DFT code (576 atoms): 135 s on one H200.", "dielectric-dependent r²SCAN hybrid single point of the defect in the perfect supercell, with a search for lower electronic states, in our DFT code (576 atoms): 256 s on one H100.", "dielectric-dependent r²SCAN hybrid single point of the host alone in the perfect supercell, with a search for lower electronic states, in our DFT code (576 atoms): 201 s on one H200."]}